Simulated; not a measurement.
{"formula": "IrV3O9", "space_group": "C2/c", "property": "point defect", "of": {"defect": "Si on V's site", "site": ["V", "8f", 0.1221, 0.1002, 0.1814]}, "method": {"name": "HSE06 supercell at one k-point, with the atoms held where r²SCAN left them after a search in PBEsol, and corrected for its size", "program": "VASP 6.6.1, with our DFT code for the band gap and the permittivities, and pydefect 0.10.1 for the correction", "known_error": "Only two deep acceptors' levels were checked, which were 0.06 and 0.13 eV deeper than measured; it binds localised holes less deeply than our study in r²SCAN, by up to 2 eV in the widest gaps."}, "notes": ["Charges from +1 to −1 were calculated, in a supercell of 78 atoms whose images lie 10.1 Å apart. There, at one mean-value k-point, away from Γ, VASP relaxed nine defect structures with PBEsol, and then, with r²SCAN, the best at each charge that the defect held. A relaxation stops, often at its first step in the second functional, once it is predicted to gain under 4 meV more in the first or 8 meV in the second, and that gain is counted. One that runs out of steps may have up to 50 meV left. The size correction (after Kumagai and Oba) uses a static permittivity of 10.7 to 13.1 by axis. Of two sites it is on the one that is lowest at a charge of −1, by 0.03 eV in PBEsol. Its other charges were started only there, and on another site its levels may differ.", "Only the nearest neighbours are listed, so longer bonds may be left out."], "caution": "Some of these results are doubtful; see the notes after them.", "structure": {"cell": {"a": 14.072, "b": 6.981, "c": 10.053, "beta": 126}, "sites": [["Ir", "4c", 0.25, 0.25, 0], ["V", "4e", 0, 0.4746, 0.25], ["V", "8f", 0.1221, 0.1002, 0.1814], ["O", "4a", 0, 0, 0], ["O", "8f", 0.0732, 0.327, 0.1953], ["O", "8f", 0.1026, 0.3922, 0.9095], ["O", "8f", 0.1619, 0.0392, 0.8418], ["O", "8f", 0.2314, 0.1254, 0.1613]], "relaxed_in": "r²SCAN", "starting_structure": "a calculated one from the Alexandria database"}, "values": {"host_band_gap_eV": 1.67, "stable_charges": [0, -1], "further_charges_may_be_stable": true, "transition_levels": [{"charges": "0/-1", "above_valence_band_eV": 0.63, "below_conduction_band_eV": 1.03}]}, "ground_state": {"method": "r²SCAN", "program": "our DFT code", "energy_above_hull_meV_per_atom": 4, "magnetic_order": "none"}, "notes_on_the_results": {"notes": ["VASP then ran HSE06 on three of the defect's structures and on the perfect cell, with the atoms held. Those are the states that were stable in r²SCAN or might become so, and the hybrid hasn't tested any other charge. The valence-band top is the perfect cell's highest level, moved by r²SCAN's step from its k-point to the true top, and the gap of 1.7 eV is HSE06's by our DFT code. These values leave out spin–orbit coupling, which narrows the ground state's gap by 0.07 eV.", "As the Fermi level rises through the gap, the defect's charge goes from 0 to −1. (0/−1) lies 0.63 eV above the valence-band top and 1.03 eV below the conduction-band bottom. No positive state was found to be stable in the gap (but no starting structure put a second hole into the first one's distortion).", "Counting from the valence-band top, the study from r²SCAN's energies, in the same gap, has (0/−1) at 0.45 eV. That study's energy at a charge of 0 isn't plain r²SCAN's, whose self-interaction tends to spread a carrier. The trapped hole's energy is taken from its orbital, as calculated in the same structure without that carrier.", "At a charge of −1, it has 4 O at 1.60 to 1.67 Å, where V had 4 O at 1.67 to 1.77 Å. At a charge of 0, with one unpaired electron and 58% of the atoms' spin on one Ir, it has 4 O at 1.60 to 1.66 Å, where V had 4 O at 1.67 to 1.77 Å.", "At a charge of 0, HSE06 leaves a force of 1.6 eV/Å, net of any in the perfect cell, on an atom, so that state might gain up to some tenths of an eV by relaxing. With self-interaction taken out, the study in r²SCAN traps a hole 0.45 eV from the valence-band top, at a charge of 0. Methods can differ by half an eV or more on such a carrier, even on one structure.", "The remaining notes are on the crystal's structure and ground state.", "In our tests on compounds of Rh, Ir, Pd, Pt or Au with oxygen or a halogen, so narrow a gap in r²SCAN was typically 45 to 65% narrower than HSE06's, which may itself be too wide."]}, "run_times": {"this_property": ["Our DFT code, r²SCAN single point (26 atoms, 30 k-points): 15 s on 4 vCPUs (Intel Xeon).", "Our DFT code, HSE06 single point with band energies (26 atoms, 45 k-points, bands at 3 k-points): 7.9 min on 16 vCPUs (Intel Xeon).", "Our DFT code, r²SCAN single point with band energies (26 atoms, 60 k-points, bands at 4 k-points): 13 s on 16 vCPUs (Intel Xeon).", "Our DFT code, r²SCAN DFPT Γ-point phonons, permittivity and Born charges with their ground state (26 atoms, 60 k-points, further k-points of its own for the field's response): 5.2 min on 16 vCPUs (Intel Xeon).", "pydefect, finite-size charge corrections, 13 runs: 2 to 3 s each on 4 vCPUs, summing to 30 s.", "Its runs, timed or not, include those on the perfect crystal, and the semilocal search for the defect's structures."]}}